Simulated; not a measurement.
{"formula": "KAgPuSeS2", "space_group": "P2_1/m", "property": "band gap", "method": {"name": "HSE06, without phonons or spin–orbit coupling", "program": "dft", "known_error": "We have no test on such magnets, and in our tests on four magnetic dioxides of actinides HSE06 missed the measured gap by 0.3 eV on average."}, "notes": ["The least direct gap is taken within one spin.", "HSE06's band edges were sought on its k-mesh, at points where the ground state's bands lie at or near their edges, and where its own levels pointed to a narrower gap. So a place that symmetry doesn't fix is usually taken from those bands, and is only rough.", "HSE06 with spin–orbit coupling isn't set up here for magnets.", "Spin–orbit coupling, which is left out, splits a partly filled f shell, and may change this gap markedly.", "Coordinates of k are in the reciprocal axes of the conventional cell.", "The remaining notes are on the crystal's structure and ground state.", "A partly filled 5f shell has several states in r²SCAN, and a calculation can end in one that is up to 0.1 eV per atom above the lowest, with another gap and another ranking of the magnetic orders.", "r²SCAN puts the filled 5f levels of plutonium too high and the empty ones too low, which can close a gap, and then makes its magnetic order unreliable.", "r²SCAN+rVV10 can give a metal moments that are too large, or that the real one lacks, and can choose the wrong order."], "caution": "The crystal's structure or ground state is in some doubt; see the notes after the results.", "structure": {"cell": {"a": 8.356, "b": 4.11, "c": 9.402, "beta": 105.24}, "sites": [["K", "2e", 0.2028, 0.25, 0.239], ["Ag", "2e", 0.0787, 0.25, 0.5946], ["Pu", "2e", 0.6759, 0.25, 0.1526], ["Se", "2e", 0.7421, 0.25, 0.4613], ["S", "2e", 0.1209, 0.25, 0.8705], ["S", "2e", 0.5449, 0.25, 0.855]], "relaxed_in": "r²SCAN+rVV10", "starting_structure": "a calculated one from the Open Quantum Materials Database"}, "values": {"band_gap_eV": 0.37, "gap_type": "indirect", "valence_top_at": "Γ", "conduction_bottom_at": "near k = (0.5, 0.36, −0.5)", "least_direct_gap_eV": 0.49, "least_direct_gap_at": "Γ", "band_gap_with_spin_orbit_eV": null}, "ground_state": {"method": "r²SCAN+rVV10", "program": "dft", "energy_above_hull_meV_per_atom": 13, "band_gap_eV": 0.0, "band_gap_with_spin_orbit_eV": 0.0, "magnetic_order": "ferromagnetic", "kind_of_order_is_decided_in_this_method": false}, "notes_on_the_results": {"notes": ["Both edges belong to the majority spin.", "The remaining notes are on the crystal's structure and ground state.", "The ground state's moments on plutonium are the spins alone, without the orbital moments that spin–orbit coupling brings. The real moments on plutonium, and their order, may be quite different, or they may vanish.", "The magnetic order is undecided, since the lowest states are too close to rank with confidence."]}, "run_times": {"this_property": ["HSE06 single point with band energies, 2 runs (12 atoms, 48 k-points, spin-polarised): 11 min (bands at 5 k-points) and 31 min (bands at 8 k-points) on 16 vCPUs.", "HSE06 single point with band energies (12 atoms, 48 k-points, bands at 8 k-points, spin-polarised): 12 min on 32 vCPUs (Intel Xeon).", "PBEsol+U single point, 2 runs (12 atoms, 12 k-points, spin-polarised): 33 s to 2.7 min each on 4 vCPUs (Intel Xeon).", "PBEsol+U search for the lowest filling of the orbitals (12 atoms, 12 k-points, spin-polarised, light settings): 4.2 min on 4 vCPUs (Intel Xeon).", "Together these used 18 vCPU-hours."]}}